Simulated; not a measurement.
{"material": "amorphous SiO₂/largely crystalline HfO₂ with an oxide layer of 50% Hg and 50% Sn", "family": "dipole layers between amorphous silica and largely crystalline hafnia", "design": {"dopant": "Hg", "codopant": "Sn", "share": 50}, "added_cations_1e14_per_cm2": {"Hg": 3.63, "Sn": 3.63}, "method": "Learned potentials made this structure. NEP89 quenched the two films, and PET-MAD relaxed them, and then, with every mass set to 25 u, melted the middle of the stack at 5000 K, held it at 3200 K for 4.5 ps, cooled it to 1400 K in 9 ps and then to 100 K, and relaxed it. r²SCAN at 500 eV (PAW, Γ point, dipole correction) then relaxed it for up to 12 steps, towards 0.12 eV/Å. Atoms tagged 0 stayed where the potentials put them, and those tagged 2 moved as one body. The undoped stacks' and crystalline oxides' values were calculated beforehand in the DFT code, with the same PAW files. A threshold shift is the vacuum step of a blank, which is the same stack with a layer of HfO₂, less this stack's.", "check_against_measurements": "This method missed its check: for six elements, differences between mean shifts were 0.32 V off, where 0.25 was allowed and predicting no change gives 0.44. That supports a large change's direction, and not its size. The other quantities are unchecked. No measured shift was compared for Hg. No measured shift was compared for Sn.", "limits": "There is no silicon channel, gate metal or fixed charge, and the layer was put at the interface by hand. The potentials have no explicit long-range electrostatics. PET-MAD's energies favour large dipoles more than r²SCAN's do, so it probably exaggerates differences between layers. The slab's free faces can set its gap. The melt's height is fixed by an assumed volume for each oxide, which the added thickness mostly repeats.", "note": "This is one small glass. Its step scatters from glass to glass by 0.6 to 1.2 V, depending on the layer, so only the mean of many is a prediction. A state's shares are as the DFT code divides it among the atoms, and another division would give other shares.", "zero_of_the_shifts": "The blank only adds HfO₂ to HfO₂, which should shift nothing, yet its vacuum step lies 0.26 ± 0.05 V from that of the stack with no layer, for an unknown cause. So the zero of these shifts is unsure by about that much, and those from the blank were mostly more negative than the measured ones.", "threshold_shift_of_all_cells_V": {"mean": -0.387, "standard_error": 0.074, "cells": 104, "mean_from_the_stack_with_no_layer": -0.126}, "r2SCAN": {"vacuum_step_hafnia_less_silica_eV": -0.841, "slab_gap_eV": 2.489, "highest_filled_state_shares": {"O": 0.95, "Si": 0.0, "Hf": 0.04, "Sn": 0.0, "Hg": 0.0}, "lowest_empty_state_shares": {"O": 0.54, "Si": 0.02, "Hf": 0.05, "Sn": 0.12, "Hg": 0.27}, "threshold_shift_V": -0.304, "largest_force_left_eV_per_angstrom": 0.068, "dopants": {"Hg": {"effective_coordination_number": 2.5, "oxygen_bond_angstrom": 2.063, "share_of_its_oxygens_on_Si": 0.33, "share_of_its_oxygens_on_Hf": 0.44}, "Sn": {"effective_coordination_number": 4.9, "oxygen_bond_angstrom": 2.004, "share_of_its_oxygens_on_Si": 0.26, "share_of_its_oxygens_on_Hf": 0.68}}, "Si_O_Si_bridges": 42, "oxygens_on_one_Si": 12, "O_O_bonds": 0}, "structure_from_the_learned_potentials": {"cell_angstrom": [10.5, 10.5, 29.0], "elements": "O O O O O O O O O Si O O Si Si O Si Si Si O O O O O O O Si O O O O O Si O O O O O O O O O O Si Si Si O Si O O O Si O O O Si Si O O Si Si Si O Si O Si Si O O Si O Si Si O Hf O O Hf Hf Hf O O Hf Hf O O O O Hf O O O O Hf Hf Hf Hf Hf O O O O Hf Hf O O O Hf O Hf O O O Hf Hf O O Hf O O Hf O Hf O O O Hf Hf O O O O O O Hf O O O O O O O O O O Sn Hg O O Hg Sn O Sn O O Hg O Hg O O Sn O O O O", "tags": "01101110110101000101001000100111001000011100110111111101000100000100111121112212122111121122111111222112222212221121222222121221111122122212111111111111111111111111", "positions_angstrom": [[2.528, 2.356, 7.664], [2.658, 7.839, 10.78], [8.696, 2.042, 11.819], [9.384, 2.866, 5.391], [0.678, 1.949, 12.912], [10.377, 4.017, 11.631], [7.615, 3.1, 15.986], [5.701, 1.542, 8.05], [3.982, 1.622, 10.036], [1.802, 8.457, 9.56], [9.777, 0.232, 5.661], [0.117, 6.571, 11.802], [1.121, 2.605, 8.438], [9.147, 3.056, 15.496], [4.651, 5.591, 5.122], [5.046, 5.304, 8.276], [5.757, 1.38, 6.437], [9.216, 8.88, 9.532], [10.267, 6.33, 7.477], [6.153, 2.5, 12.915], [6.161, 8.542, 7.779], [0.676, 4.146, 8.282], [5.612, 8.948, 10.292], [8.3, 8.687, 6.11], [2.06, 7.514, 8.262], [2.782, 2.344, 6.046], [2.499, 0.464, 11.844], [6.246, 7.569, 5.336], [6.214, 5.723, 7.244], [8.976, 9.689, 10.934], [0.207, 8.293, 9.784], [9.628, 5.408, 11.293], [2.756, 3.814, 5.358], [6.211, 10.37, 5.962], [6.547, 2.036, 10.39], [10.495, 1.789, 7.597], [9.468, 9.701, 8.116], [2.093, 6.323, 5.952], [4.251, 1.66, 5.824], [2.293, 10.017, 9.41], [1.374, 1.965, 9.906], [7.931, 7.851, 9.452], [6.706, 8.83, 6.282], [8.045, 3.649, 5.978], [2.558, 0.885, 10.255], [3.212, 1.967, 13.976], [3.29, 5.213, 5.94], [9.176, 9.898, 13.683], [9.213, 3.429, 13.912], [5.327, 6.535, 9.34], [2.008, 1.132, 13.239], [5.252, 3.925, 9.151], [7.026, 0.14, 12.274], [8.265, 5.632, 12.121], [1.117, 7.121, 6.991], [7.12, 1.717, 11.84], [1.428, 1.684, 5.397], [7.371, 4.934, 5.15], [9.78, 4.975, 8.243], [9.877, 2.827, 12.588], [6.162, 5.963, 5.639], [6.855, 2.518, 6.001], [9.676, 9.382, 6.545], [8.59, 4.231, 7.418], [10.389, 1.69, 5.965], [6.263, 7.914, 9.262], [3.717, 4.89, 7.47], [0.492, 8.458, 6.3], [8.269, 9.552, 12.392], [9.278, 5.348, 9.719], [5.314, 2.32, 9.392], [7.902, 6.598, 13.391], [3.535, 9.131, 23.878], [1.916, 6.571, 19.735], [7.064, 5.374, 20.243], [5.285, 9.98, 18.055], [1.786, 2.73, 23.448], [1.786, 7.979, 23.446], [9.951, 6.075, 16.2], [7.038, 6.69, 23.815], [0.023, 5.879, 20.187], [3.535, 5.315, 22.348], [5.286, 7.978, 23.447], [8.775, 0.42, 18.069], [8.807, 6.108, 17.754], [3.099, 9.462, 16.469], [10.312, 0.272, 20.215], [0.04, 0.065, 22.347], [1.47, 8.447, 18.957], [3.802, 7.64, 19.165], [0.034, 3.88, 23.872], [5.285, 9.445, 22.058], [1.843, 3.216, 18.617], [5.272, 1.588, 19.782], [3.3, 9.514, 18.654], [8.653, 6.593, 19.665], [5.377, 9.404, 15.988], [6.75, 7.703, 19.423], [0.037, 6.691, 23.814], [3.537, 1.44, 23.82], [1.787, 4.194, 22.056], [8.698, 10.339, 15.577], [2.608, 1.153, 16.139], [8.788, 9.449, 22.054], [1.788, 1.468, 21.866], [8.789, 6.72, 21.86], [8.786, 2.728, 23.441], [0.037, 9.132, 23.872], [8.847, 1.764, 19.707], [7.033, 3.879, 23.868], [5.283, 1.466, 21.86], [7.037, 1.439, 23.811], [7.303, 9.417, 18.641], [0.07, 9.862, 18.503], [5.286, 6.717, 21.863], [9.142, 8.492, 19.093], [5.284, 2.729, 23.441], [8.785, 4.197, 22.053], [8.792, 1.469, 21.858], [0.036, 5.314, 22.346], [1.789, 6.716, 21.863], [7.036, 0.063, 22.345], [10.424, 2.829, 19.184], [3.536, 3.882, 23.874], [1.87, 5.199, 18.278], [7.035, 5.314, 22.346], [3.536, 0.064, 22.352], [9.68, 1.547, 15.688], [1.305, 6.866, 16.063], [6.815, 0.356, 15.054], [3.792, 0.082, 20.204], [2.072, 2.902, 16.728], [1.789, 9.443, 22.054], [8.787, 7.981, 23.443], [6.995, 0.169, 20.209], [3.536, 6.689, 23.818], [0.036, 1.44, 23.818], [5.284, 4.196, 22.052], [3.543, 5.434, 20.318], [7.037, 9.13, 23.871], [6.98, 2.532, 19.307], [3.708, 2.618, 19.179], [6.6, 5.991, 14.108], [10.407, 9.278, 16.36], [1.561, 8.714, 15.325], [3.47, 6.237, 16.722], [4.894, 7.562, 15.82], [10.111, 4.165, 16.166], [6.53, 4.305, 17.093], [5.254, 1.348, 14.21], [4.595, 9.918, 14.007], [5.3, 6.337, 19.733], [1.624, 0.174, 14.542], [2.223, 8.118, 13.606], [4.867, 5.632, 13.271], [1.816, 0.508, 17.997], [4.893, 9.114, 12.142], [5.113, 5.349, 17.996], [7.364, 9.034, 16.629], [1.979, 6.755, 12.255], [4.577, 1.203, 16.099], [7.619, 8.084, 12.719], [9.05, 6.661, 14.547], [3.069, 5.178, 12.562]]}, "structure_after_r2SCAN": {"cell_angstrom": [10.5, 10.5, 29.0], "elements": "O O O O O O O O O Si O O Si Si O Si Si Si O O O O O O O Si O O O O O Si O O O O O O O O O O Si Si Si O Si O O O Si O O O Si Si O O Si Si Si O Si O Si Si O O Si O Si Si O Hf O O Hf Hf Hf O O Hf Hf O O O O Hf O O O O Hf Hf Hf Hf Hf O O O O Hf Hf O O O Hf O Hf O O O Hf Hf O O Hf O O Hf O Hf O O O Hf Hf O O O O O O Hf O O O O O O O O O O Sn Hg O O Hg Sn O Sn O O Hg O Hg O O Sn O O O O", "tags": "01101110110101000101001000100111001000011100110111111101000100000100111121112212122111121122111111222112222212221121222222121221111122122212111111111111111111111111", "positions_angstrom": [[2.528, 2.356, 7.664], [2.62, 7.789, 10.791], [8.658, 2.068, 11.842], [9.384, 2.866, 5.391], [0.633, 2.049, 12.91], [10.308, 4.08, 11.627], [7.484, 3.195, 15.948], [5.701, 1.542, 8.05], [3.971, 1.614, 10.037], [1.794, 8.445, 9.568], [9.777, 0.232, 5.661], [-0.011, 6.645, 11.817], [1.121, 2.605, 8.438], [9.023, 3.146, 15.477], [4.651, 5.591, 5.122], [5.046, 5.304, 8.276], [5.757, 1.38, 6.437], [9.21, 8.895, 9.542], [10.267, 6.33, 7.477], [6.112, 2.515, 12.907], [6.161, 8.542, 7.779], [0.676, 4.146, 8.282], [5.575, 8.931, 10.295], [8.3, 8.687, 6.11], [2.06, 7.514, 8.262], [2.782, 2.344, 6.046], [2.444, 0.52, 11.863], [6.246, 7.569, 5.336], [6.214, 5.723, 7.244], [8.986, 9.702, 10.95], [0.197, 8.292, 9.779], [9.544, 5.457, 11.282], [2.756, 3.814, 5.358], [6.211, 10.37, 5.962], [6.53, 2.045, 10.387], [10.495, 1.789, 7.597], [9.468, 9.701, 8.116], [2.093, 6.323, 5.952], [4.251, 1.66, 5.824], [2.29, 10.008, 9.442], [1.363, 1.972, 9.904], [7.92, 7.874, 9.468], [6.706, 8.83, 6.282], [8.045, 3.649, 5.978], [2.539, 0.891, 10.27], [3.169, 2.072, 13.942], [3.29, 5.213, 5.94], [9.103, 9.943, 13.719], [9.132, 3.523, 13.897], [5.328, 6.533, 9.337], [1.955, 1.227, 13.239], [5.236, 3.921, 9.146], [7.002, 0.15, 12.242], [8.166, 5.66, 12.093], [1.117, 7.121, 6.991], [7.086, 1.735, 11.844], [1.428, 1.684, 5.397], [7.371, 4.934, 5.15], [9.78, 4.975, 8.243], [9.817, 2.898, 12.595], [6.162, 5.963, 5.639], [6.855, 2.518, 6.001], [9.676, 9.382, 6.545], [8.59, 4.231, 7.418], [10.389, 1.69, 5.965], [6.254, 7.918, 9.266], [3.717, 4.89, 7.47], [0.492, 8.458, 6.3], [8.249, 9.578, 12.399], [9.247, 5.372, 9.7], [5.299, 2.318, 9.39], [7.861, 6.63, 13.378], [3.393, 9.297, 23.852], [1.768, 6.708, 19.716], [6.922, 5.515, 20.208], [5.149, 9.977, 17.974], [1.644, 2.896, 23.422], [1.644, 8.145, 23.42], [9.89, 6.153, 16.207], [6.896, 6.856, 23.788], [-0.116, 6.011, 20.173], [3.393, 5.481, 22.321], [5.144, 8.144, 23.42], [8.629, 0.527, 18.014], [8.712, 6.234, 17.731], [2.996, 9.571, 16.451], [10.156, 0.411, 20.187], [-0.103, 0.232, 22.321], [1.344, 8.581, 18.955], [3.664, 7.758, 19.122], [-0.108, 4.047, 23.845], [5.142, 9.612, 22.032], [1.682, 3.345, 18.58], [5.129, 1.798, 19.79], [3.186, 9.637, 18.638], [8.521, 6.729, 19.641], [5.264, 9.432, 15.933], [6.619, 7.847, 19.435], [-0.105, 6.857, 23.788], [3.395, 1.607, 23.794], [1.644, 4.36, 22.03], [8.576, 10.422, 15.603], [2.512, 1.283, 16.15], [8.646, 9.615, 22.028], [1.646, 1.634, 21.84], [8.647, 6.886, 21.834], [8.644, 2.894, 23.415], [-0.105, 9.299, 23.846], [8.685, 1.889, 19.667], [6.891, 4.045, 23.841], [5.14, 1.632, 21.834], [6.895, 1.605, 23.785], [7.147, 9.544, 18.613], [-0.066, 9.978, 18.502], [5.144, 6.883, 21.836], [8.998, 8.623, 19.077], [5.142, 2.895, 23.415], [8.643, 4.364, 22.027], [8.649, 1.636, 21.832], [-0.107, 5.48, 22.32], [1.646, 6.882, 21.837], [6.894, 0.229, 22.319], [10.264, 2.937, 19.129], [3.394, 4.048, 23.848], [1.678, 5.333, 18.248], [6.893, 5.481, 22.32], [3.394, 0.23, 22.326], [9.548, 1.637, 15.659], [1.234, 6.986, 16.017], [6.706, 0.426, 15.035], [3.705, 0.234, 20.156], [1.984, 3.044, 16.695], [1.647, 9.609, 22.028], [8.645, 8.147, 23.416], [6.842, 0.338, 20.158], [3.394, 6.856, 23.792], [-0.106, 1.606, 23.792], [5.141, 4.362, 22.026], [3.405, 5.576, 20.278], [6.894, 9.297, 23.845], [6.838, 2.706, 19.266], [3.543, 2.781, 19.171], [6.572, 6.055, 14.142], [10.288, 9.375, 16.374], [1.438, 8.859, 15.329], [3.331, 6.313, 16.712], [4.717, 7.626, 15.651], [9.986, 4.242, 16.176], [6.433, 4.444, 17.058], [5.166, 1.446, 14.23], [4.497, 10.022, 13.965], [5.166, 6.479, 19.707], [1.532, 0.326, 14.567], [1.923, 8.388, 13.523], [4.748, 5.818, 13.462], [1.699, 0.638, 17.981], [4.858, 9.203, 12.127], [5.05, 5.561, 17.928], [7.24, 9.088, 16.608], [1.83, 6.88, 12.327], [4.484, 1.34, 16.111], [7.584, 8.115, 12.708], [9.028, 6.686, 14.516], [2.899, 5.367, 12.89]]}, "run_times": ["melt and quench of 2 cells with the learned potential PET-MAD, 64 runs (164 atoms): 2,399 to 5,592 s each on 4 vCPUs (AMD EPYC, Intel Xeon).", "r²SCAN relaxation, 123 runs (164 atoms): 128 to 1,615 s each on 16 vCPUs (AMD EPYC, Intel Xeon).", "HSE06 single point, 4 runs (164 atoms): 412 to 1,012 s each on 16 vCPUs (AMD EPYC, Intel Xeon)."]}